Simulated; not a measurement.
{"material": "amorphous Ge₂₇Se₂₆Te₂₆S₂₁", "nominal_atomic_percent": {"Ge": 27.0, "S": 21.0, "Se": 26.0, "Te": 26.0}, "how_its_cells_were_made": "A learned potential (a NEP) cooled 6 melts of about 100 atoms (starting temperature 1200 K) at 0.7 K/ps, under 0.3 GPa, and another, PET-MAD, annealed them. VASP, in r²SCAN+rVV10 without spin, then relaxed each glass's atoms and volume at 0 K. The melts were cooled under a load, which was chosen to bring six trial glasses near their measured densities. So fast a quench leaves more disorder than a real glass has, and the composition may really crystallise or unmix.", "cell": "Number 6 of 6. One cell's values scatter about the glass's.", "atoms_in_the_cell": {"Ge": 27, "S": 21, "Se": 26, "Te": 26}, "structure": {"method": "A learned potential's quench, last relaxed in r²SCAN+rVV10 by our DFT code.", "cubic_cell_side_angstrom": 14.526, "positions_angstrom": {"Ge": [[5.54, 13.7, 10.21], [7.91, 12.06, 2.31], [9.55, 6.58, 2.62], [10.52, 12.62, 5.22], [6.75, 8.56, 2.86], [4.85, 6.92, 7.37], [0.08, 9.65, 6.63], [14.02, 12.69, 4.85], [11.04, 5.48, 11.41], [13.52, 1.62, 3.59], [0.94, 2.49, 1.39], [10.25, 12.16, 14.25], [1.35, 9.62, 0.5], [8.78, 2.92, 9.83], [1.33, 5.16, 8.2], [4.19, 8.92, 12.47], [9.89, 12.35, 8.3], [1.78, 2.14, 12.47], [12.79, 7.05, 8.19], [9.75, 0.01, 11.9], [3.41, 6.61, 10.6], [11.24, 5.36, 14.43], [8.79, 0.47, 0.67], [10.29, 3.1, 2.63], [5.45, 2.01, 11.1], [12.39, 12.23, 11.53], [1.5, 13.3, 11.23]], "S": [[5.23, 7.34, 4.01], [7.05, 13.56, 0.87], [12.02, 14.42, 11.76], [0.72, 3.5, 13.93], [10.76, 13.99, 0.92], [8.93, 12.55, 12.47], [4.81, 5.57, 9.15], [13.64, 5.02, 7.85], [14.32, 8.63, 8.62], [8.81, 8.36, 3.78], [0.05, 11.6, 11.49], [12.79, 5.33, 12.8], [1.37, 5.76, 10.36], [5.85, 0.13, 12.22], [9.0, 1.58, 13.28], [13.87, 11.75, 6.91], [5.11, 1.08, 9.09], [12.14, 12.23, 3.72], [3.19, 8.81, 10.44], [11.53, 3.33, 0.79], [12.02, 11.1, 13.46]], "Se": [[14.34, 0.45, 5.52], [9.67, 10.81, 6.48], [4.21, 6.55, 12.83], [14.08, 0.58, 1.53], [10.2, 4.9, 4.15], [8.67, 13.56, 4.01], [8.82, 0.52, 9.76], [11.47, 7.23, 1.36], [11.25, 1.56, 4.14], [14.43, 3.79, 3.07], [0.93, 0.19, 9.42], [11.0, 14.07, 7.04], [7.08, 3.73, 11.28], [7.66, 5.63, 1.52], [6.02, 10.8, 3.06], [11.01, 3.29, 10.54], [11.42, 11.09, 9.68], [11.14, 7.34, 9.93], [9.36, 5.81, 13.04], [6.89, 7.69, 0.65], [3.82, 3.33, 12.18], [3.36, 10.49, 14.01], [8.14, 2.24, 2.12], [13.69, 8.33, 4.85], [1.9, 14.46, 13.29], [9.4, 10.57, 1.23]], "Te": [[5.36, 12.99, 6.09], [3.52, 2.14, 1.64], [6.53, 5.95, 5.59], [1.58, 12.09, 3.38], [5.63, 2.8, 5.27], [5.72, 9.4, 7.68], [2.66, 9.84, 6.43], [8.14, 8.37, 8.5], [0.03, 2.24, 10.59], [2.44, 6.73, 6.3], [1.98, 8.46, 2.75], [0.06, 7.89, 13.71], [4.1, 4.72, 2.3], [6.63, 9.82, 12.35], [7.27, 7.55, 10.96], [0.15, 11.84, 1.03], [1.64, 6.24, 1.06], [2.69, 12.7, 6.65], [3.57, 12.0, 10.33], [8.11, 1.49, 6.17], [7.38, 12.0, 9.31], [8.71, 3.85, 7.39], [2.79, 3.56, 5.03], [11.51, 7.77, 6.1], [4.13, 0.55, 4.7], [2.15, 2.79, 7.65]]}}, "density": {"method": "The volume that VASP's r²SCAN+rVV10 gave after the learned potential's quench.", "known_error": "It was about 4% under the measured density in 32 chalcogenide glasses and films.", "g_per_cm3": 4.34}, "thermal_conductivity": {"method": "Calculated by the harmonic theory of Allen and Feldman, in r²SCAN+rVV10 without spin, by our plane-wave PAW DFT code. That relaxed the cell's atoms again at its volume, to 0.003 eV/Å, and found its force constants by perturbation theory, at 300 eV and Γ. They were interpolated to 4×4×4 wavevectors. The long-ranged forces of the Born charges are left out in this cell, where the filled and empty levels at that k-point, which may be a defect's, lie within 0.5 eV, and the levels there are smeared by 0.05 eV. A mode's diffusivity sums its couplings to the others by the heat flux, and we gave that sum's delta function a Gaussian's standard deviation of 0.43 meV, which is four spacings of the lower half of the modes. The modes have Bose–Einstein statistics, and the structure is frozen at every temperature. Anharmonicity, the long free paths of sound waves, any electrons' heat and a film's interfaces are left out.", "known_error": "It usually reads low, and it failed its check on changes. For about 35 chalcogenide glasses and films at room temperature, it gave a median of about 0.75 of the measured value, and 0.6 to 1.15 for eight in ten. Most bulk selenides read about 0.7, as did Ge₂Sb₂Te₅, the best-measured film, while one laboratory's films and two Te-rich glasses mostly read high. It followed the changes among bulk Ge–Ga–Se glasses, but among like tellurides it did worse than assuming none. Other temperatures are unchecked, and many such glasses soften or crystallise below 600 K.", "at_300_k_w_per_m_k": 0.137, "along_x_y_and_z_at_300_k_w_per_m_k": [0.134, 0.138, 0.139], "by_temperature_w_per_m_k": {"100 K": 0.125, "150 K": 0.131, "200 K": 0.134, "250 K": 0.136, "300 K": 0.137, "400 K": 0.138, "500 K": 0.138, "600 K": 0.138}}, "run_times": ["r²SCAN+rVV10 relaxation, perturbation theory and Allen–Feldman sums in our DFT code (100 atoms): 830 s on 16 vCPUs (AMD EPYC)."]}